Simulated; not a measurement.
{"formula": "Rb3K3HgF8", "space_group": "R-3m", "property": "lattice thermal conductivity", "of": {"temperature_K": 600}, "method": {"name": "the phonons' Boltzmann equation with three-phonon, four-phonon and isotope scattering, and wave-like tunnelling between branches, on forces from r²SCAN", "program": "The DFT code, phono3py 4.13 and FourPhonon 1.3, with our own scripts for the force constants", "known_error": "In our tests near 300 K, some in PBEsol, crystals that were too anharmonic for this method or had imaginary modes came out at 0.3 to 4 times the measured value."}, "notes": ["Rb and K are ordered here on sites with like surroundings, over which a real sample may mix them at random. The conductivity is the ordered model's. Scattering by disorder is left out, so the disordered alloy's may be several times lower, above all where it mixes unlike masses.", "An element's sites are numbered in the order in which the structure lists them.", "Wavevectors q are in the reciprocal axes of the conventional cell.", "The values leave out spin–orbit coupling.", "The remaining notes are on the crystal's structure and ground state.", "The gap of a halide in r²SCAN is typically 25 to 35% too narrow, by our tests."], "caution": "Some of these results are doubtful; see the notes after them.", "structure": {"cell": {"a": 7.605, "c": 19.161}, "sites": [["Rb", "9d", 0.5, 0, 0.5], ["K", "9e", 0.5, 0, 0], ["Hg", "3a", 0, 0, 0], ["F", "6c", 0, 0, 0.2552], ["F", "18h", 0.1465, 0.8535, 0.0684]], "relaxed_in": "r²SCAN", "starting_structure": "a calculated one from the Alexandria database"}, "values": {"conductivity_W_per_m_K": null}, "ground_state": {"method": "r²SCAN", "program": "dft", "energy_above_hull_meV_per_atom": 14, "magnetic_order": "none"}, "notes_on_the_results": {"notes": ["The conductivity isn't settled, since in displacements as large as thermal motion's at 600 K the cubic forces are 57.7% of the harmonic ones, and we trust force constants of the lattice at rest only up to 30%. The fitted force constants give no imaginary phonon.", "Its phonons' widths are on average 20.8% of their frequencies, counting none as over 100%, where we trust this perturbation theory only up to 8%. Without four-phonon scattering, whose calculated rates are unsure once they are so high, the mean width would be 11.2%. The solution itself came to 0.76 W/(m K), as a mean over directions. That and the figures below may be far off, and count as no values. In our tests, crystals that were too anharmonic mostly came out at 0.4 to 0.9 times their measured conductivities, but CuI at 4 times. The force constants were fitted to the forces in 84 randomly displaced supercells, with Born charges found by perturbation theory with r²SCAN.", "By direction, the solution came to 0.73 W/(m K) in the plane of a and b, and 0.81 along c.", "The heat capacity is 1.92 MJ/(m³ K). In displacements as large as classical thermal motion's, the cubic forces are 58% of the harmonic ones. The strongest bonds set that figure, which says little of a loosely held atom. Over all the modes, most of which carry little heat, the phonons' widths are on average 20.8% of their frequencies, and would be 11.2% without four-phonon scattering. Four-phonon collisions make 22% of the scattering of those that carry the heat.", "Half of the heat is carried by phonons below 32 cm⁻¹, and nine tenths below 111, in a spectrum that reaches 340 and whose widest gap runs from 317 to 337. Half is carried by free paths of over 6.9 nm, in modes that hold 0.93% of the heat capacity. Half is carried by phonons that are faster than 1.6 km/s, and half by those that live longer than 3.9 ps. These medians follow whichever modes still carry the heat, so more scattering can raise them.", "By frequency, in steps of 20 cm⁻¹ from zero, the shares of the heat are 21, 43, 17, 6, 3, 2, 3 and 2%, with 4% above 160. By branch, counted from the lowest at each wavevector, the first 6 carry 31, 22, 19, 5, 2 and 1%, and the other 39 together 19%.", "These are the 8 modes with the largest shares of the heat on this mesh of 441 wavevectors, each with its number of equivalent wavevectors, its frequency, speed and lifetime, and their joint share: branch 2 at q = (0, 1/7, 1/3), ×6, 15 cm⁻¹, 1.6 km/s, 30 ps, 4.8%; branch 3 at q = (0, 0, 1/3), ×2, 20 cm⁻¹, 3.4 km/s, 20 ps, 4.7%; branch 3 at q = (1/7, 0, 0), ×6, 25 cm⁻¹, 3.4 km/s, 5.2 ps, 4.4%; branch 1 at q = (0, 1/7, 1/3), ×6, 15 cm⁻¹, 1.5 km/s, 29 ps, 4.1%; branch 1 at q = (1/7, 1/7, 0), ×6, 20 cm⁻¹, 1.6 km/s, 23 ps, 3.0%; branch 3 at q = (1/7, 0, 1/3), ×6, 31 cm⁻¹, 3.1 km/s, 4.9 ps, 2.9%; branch 2 at q = (1/7, 0, 0), ×6, 15 cm⁻¹, 2.2 km/s, 7.0 ps, 2.6%; branch 1 at q = (1/7, 0, 0), ×6, 14 cm⁻¹, 2.0 km/s, 8.4 ps, 2.5%. The modes nearest Γ also stand for the longer waves that the mesh misses, so their shares, and those of the lowest frequencies, depend on the mesh. The four-phonon rates are sampled at random, so the lifetime and share of a mode that is scattered mostly that way can be far off.", "It would be 18% higher without four-phonon scattering, the same with one isotope of each element, and the same by relaxation times. Tunnelling between modes gives 41% of it, or 0.31 W/(m K), which is left out of the shares of the heat above. Our own correction for the longest sound waves, which phono3py's mesh samples poorly, gives 8% of the conductivity. In grains of 100 nm, whose walls scatter every phonon, it is 0.70 W/(m K), or 92% as much. That includes 0.31 W/(m K) of tunnelling, which was calculated again with the walls' scattering added to the modes' widths. Of the heat in those grains, tunnelling aside, half is carried below 35 cm⁻¹ and nine tenths below 123, and the lowest three branches carry 69%. With tunnelling, the conductivity within such a grain is 0.69 W/(m K) along a, 0.69 along b and 0.72 along c. Tunnelling isn't calculated again for the mean values without four-phonon scattering and with one isotope of each element, but is held at 0.31 W/(m K).", "By the fitted force constants, the lowest optical mode at Γ is 41 cm⁻¹, moving the atoms mostly perpendicular to c, with 90% of its kinetic energy on Rb; and the lowest mode of the waves that double the cell, at q = (0, 1/2, 1), is 36 cm⁻¹, moving the atoms mostly perpendicular to c, with 70% of its kinetic energy on Rb, 16% on F (11% on F2) and 14% on K. Under 40 cm⁻¹ the fit can be off by tens of cm⁻¹, and can hide a weak instability. A mode can be low because its atoms are heavy, so these shares needn't show which atom is held most loosely.", "At 600 K its phonons are strongly damped. Heat then also shifts their frequencies, which is left out, and can change the value by a third or more.", "A separate calculation of its harmonic spectrum, by frozen waves, found no imaginary mode at its own wavevectors."]}, "run_times": {"this_property": ["Drawing of randomly displaced supercells: 2 s on 4 vCPUs (AMD EPYC).", "r²SCAN single point, 60 runs: from 6 s (75 atoms, 2 k-points) to 27 s (75 atoms, 4 k-points) on 16 vCPUs, summing to 13 min.", "r²SCAN single point, 28 runs: from 21 s (60 atoms, 2 k-points) to 32 s (45 atoms, 4 k-points) on 4 vCPUs (Intel Xeon), summing to 12 min.", "r²SCAN DFPT permittivity and Born charges with their ground state (15 atoms, 3×3×3 k-mesh, further k-points of its own for the field's response): 18 s on 16 vCPUs (Intel Xeon).", "phono3py and FourPhonon, phonon Boltzmann transport with three-phonon scattering and randomly sampled four-phonon processes, after a fit of force constants to given forces (15 atoms, 441 three-phonon q-points): 3.0 min on 16 vCPUs (AMD EPYC).", "Together these used 5.3 vCPU-hours."]}}